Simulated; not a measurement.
{"formula": "K", "space_group": "Im-3m", "property": "orbital make-up of the electronic states", "method": {"name": "r²SCAN, with Löwdin's projections of the states", "program": "our DFT code", "known_error": "In our tests on 61 crystals, our DFT code and VASP agreed within 0.05 eV on a centre and 1 point on a share nine times in ten, but another choice of orbitals often changes a share by 10 to 60% of itself, and typically moves a centre by 0.1 eV, or by 0.3 for an early metal's d and 0.7 for a metal's p."}, "notes": ["Our DFT code projects the states on free atoms' orbitals, made orthogonal by Löwdin's method, and our own script averages over energy, so counts and shares are approximate.", "A shell's centre is the mean energy of the middle 80% of its filled states, over all its element's atoms, and its marks are the means around their 10% and 90% points. Its count includes its share of the bonds, so a formally empty shell has one too.", "Energies are from the Fermi level, and states are counted down to −17 eV. A shell may have gaps between its marks, so its centre is a mean and needn't be a level. Weight in a distant band can pull a mark far out, and the centre too.", "Densities of states are of both spins, and are converged to about 5%, except beside narrow peaks and in dips. Those at the Fermi level are averaged over about 0.1 eV, so beside a steep edge they take in its tail."], "caution": "The crystal's structure or ground state is in some doubt; see the notes after the results.", "values": {"filled_shells": {"K 3p": {"electrons_per_atom": 6.0, "centre_eV": -16.32, "lower_mark_eV": -16.4, "upper_mark_eV": -16.3}}, "states_at_the_fermi_level_per_eV_per_atom": 0.72, "mean_states_per_eV_per_atom_in_ranges_from_the_fermi_level": {"−1.5 to 0 eV": 0.55, "−0.3 to 0 eV": 0.7, "0 to 0.3 eV": 0.79, "0 to 1.5 eV": 1.02}}, "structure": {"cell": {"a": 5.346}, "sites": [["K", "2a", 0, 0, 0]], "relaxed_in": "r²SCAN", "starting_structure": "a measured one from the Crystallography Open Database"}, "ground_state": {"method": "r²SCAN", "program": "our DFT code", "energy_above_hull_meV_per_atom": 0, "magnetic_order": "none"}, "notes_on_the_results": {"notes": ["Within 1.5 eV of the Fermi level the density of states, per eV and atom and averaged over about 0.1 eV, is highest (1.39) at +1.40 eV. Within 1.5 eV of the Fermi level it is lowest (0.36) at the lower end of that range.", "The remaining notes are on the crystal's structure and ground state.", "Its volume ends 6% larger than in the measured structure from which it began, which is beyond the usual error."]}, "run_times": {"this_property": ["Our DFT code, r²SCAN single point with density of states (1 atom, 9×9×9 k-mesh, 17×17×17 k-mesh for the density of states): 4 s on 4 vCPUs (AMD EPYC)."]}}